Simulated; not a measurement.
{"material": "Tl on 3C-SiC(110)", "family": "contacts to silicon carbide", "design": {"semiconductor": "3C-SiC", "face": "(110)", "contact": "Tl"}, "name": "Tl on 3C-SiC(110)", "semiconductor": "3C-SiC", "semiconductor_face": "(110)", "contact": "Tl", "contact_structure": "hcp", "contact_space_group": "P6_3/mmc", "spin": "none, so any magnetic order is left out", "terminating_element": null, "segregated_element": null, "method": "Periodic cells of alternating semiconductor and contact, each with two interfaces and its own orientation of the contact, which takes the strain. The learned potential PET-MAD chose each cell's endings and arrangement. Our DFT code then relaxed all but the semiconductor's middle in r²SCAN (PAW, 480 eV). A barrier joins r²SCAN's Fermi level to the bulk's HSE06 band edges through the electrostatic potential in that middle, with spin–orbit coupling in the valence edge. It and the interface energy are means of the cell's two interfaces. The interface energy is against the bulk semiconductor and the strained contact, whose strain energy is the learned potential's, at the chemical potentials given, which are in the middle of any range that is left free, and against the pure element for any added atoms. That with no reservoir has each cell at the potentials that favour it least, of those that the two crystals allow. A relaxation has settled once its forces are under 0.12 eV/Å and the next step promises under 0.03 eV, or once they are under 0.35 eV/Å and two steps have gained under 0.03 eV.", "check_against_measurements": {"summary": "This method failed its comparison with measurements on such contacts. Against 8 published barriers of cleanly laid or reacted contacts on bare 6H-SiC, it was 0.39 eV off (root mean square), and 0.18 eV too high on average. Seven more, on oxygen-covered 3C-SiC, were 0.71 eV too low. Over all 15, the difference between two contacts was 0.51 eV off, which is worse than the 0.41 eV of predicting none, and had the right sign in only 12 of 23 pairs that differ by 0.2 eV or more. Most compounds, and interface energies, are unchecked. The calculated gaps are 0.11 to 0.14 eV under the measured ones in Hara's thesis (Kyoto University). So these values are this method's, and aren't known to be a real contact's.", "properties": {}}, "notes": ["every interface is clean and at 0 K; the search lets the outer 3 to 4 Å of each crystal mix, which for a reactive metal can take up most or all of the contact, as that may be only 11 Å thick", "the search is short and can miss the lowest arrangement, and the barriers have no image lowering or band bending", "the k-mesh is shifted to leave out the zone's centre, so states at a band's very edge aren't sampled; a negative barrier means that the Fermi level lies in the band, and its size is rough", "VASP supplied the band edges' small steps from the k-mesh to the true extrema, and the spin–orbit shift"], "electron_barrier_eV": 0.75, "hole_barrier_eV": 1.47, "hse06_band_gap_eV": 2.22, "interface_energy_J_per_m2": 2.56, "interface_energy_with_no_reservoir_J_per_m2": 2.61, "values_are": "means over the cells", "cells_without_a_result": 0, "barrier_standard_error_eV": 0.19, "barrier_standard_error_is": "from the 0.27 eV by which such a contact's cells usually scatter", "chemical_potentials_against_the_elements_eV": {"Si": -0.36, "C": -0.36, "Tl": 0.0}, "cells": [{"contact_face": "(0001)", "contact_strains_percent": [0.6, -1.5], "area_angstrom2": 53.6, "formula": "C52Si54Tl30", "electron_barrier_eV": 0.78, "hole_barrier_eV": 1.44, "interface_energy_J_per_m2": 2.57, "k_mesh": [6, 4, 1], "largest_force_eV_per_angstrom": 0.066, "relaxation_settled": true, "thickest_mixed_layer_angstrom": 0.0, "contact_atoms": 30, "contact_atoms_over_3.6_angstrom_from_the_semiconductors": 20, "structure_from_the_learned_potential": {"lattice_angstrom": [[-6.157, 0.0, 0.0], [-3.079, -8.707, 0.0], [3.412, 3.241, 38.449]], "species": ["Tl", "Tl", "Tl", "Tl", "Tl", "Tl", "Tl", "Tl", "Tl", "Tl", "C", "C", "Si", "Si", "Si", "C", "Si", "Si", "C", "Si", "Si", "C", "C", "C", "Si", "C", "Si", "Si", "C", "C", "Si", "Si", "C", "Si", "C", "Si", "C", "Si", "C", "Si", "C", "Si", "C", "Si", "C", "Si", "C", "Si", "C", "Si", "C", "Si", "C", "Si", "C", "Si", "C", "Si", "C", "Si", "C", "Si", "C", "Si", "C", "Si", "C", "Si", "C", "Si", "C", "Si", "C", "Si", "C", "Si", "C", "Si", "C", "Si", "C", "Si", "C", "Si", "C", "Si", "C", "Si", "C", "Si", "C", "Si", "C", "Si", "C", "Si", "C", "Si", "C", "Si", "Si", "C", "C", "C", "Si", "Si", "C", "C", "Si", "Si", "C", "Si", "Si", "Si", "C", "C", "Tl", "Tl", "Tl", "Tl", "Tl", "Tl", "Tl", "Tl", "Tl", "Tl", "Tl", "Tl", "Tl", "Tl", "Tl", "Tl", "Tl", "Tl", "Tl", "Tl"], "cartesian_positions_angstrom": [[-1.502, -0.182, -15.129], [-4.429, -1.907, -15.028], [-4.618, -5.249, -15.193], [-7.828, -7.145, -14.919], [-1.425, -3.626, -14.524], [-5.431, -7.038, -12.435], [-6.071, -1.303, -12.386], [-2.985, -1.923, -12.02], [-2.482, -5.917, -11.832], [-5.985, -4.181, -10.66], [-7.728, -7.622, -9.995], [-4.629, -7.644, -9.998], [-3.092, -8.643, -9.983], [-6.186, -8.614, -9.934], [-3.028, -3.884, -9.704], [-6.163, -1.229, -8.587], [-4.63, -6.466, -8.54], [-7.683, -6.468, -8.525], [-3.076, -5.373, -8.483], [-1.626, -2.244, -8.448], [-4.539, -2.243, -8.452], [-6.155, -5.432, -8.471], [-3.088, -1.059, -8.447], [-4.598, -7.608, -6.97], [-6.158, -4.37, -6.958], [-7.714, -7.607, -6.962], [-6.156, -0.019, -6.972], [-6.158, -8.666, -6.925], [-4.617, -3.278, -6.896], [-1.542, -3.277, -6.892], [-3.079, -4.36, -6.892], [-7.698, -6.538, -5.397], [-6.157, -1.085, -5.406], [-4.615, -6.538, -5.4], [-3.078, -1.076, -5.394], [-4.618, -2.168, -5.384], [-6.157, -5.449, -5.392], [-1.539, -2.168, -5.382], [-3.079, -5.455, -5.373], [-6.157, -4.354, -3.848], [-7.696, -7.619, -3.848], [-3.079, -4.354, -3.848], [-4.618, -7.619, -3.848], [-3.079, 0.0, -3.848], [-4.618, -3.265, -3.848], [0.0, 0.0, -3.848], [-1.539, -3.265, -3.848], [-4.618, -2.177, -2.309], [-6.157, -5.442, -2.309], [-1.539, -2.177, -2.309], [-3.079, -5.442, -2.309], [-4.618, -6.531, -2.309], [-3.079, -1.088, -2.309], [-7.696, -6.531, -2.309], [-6.157, -1.088, -2.309], [-3.079, 0.0, -0.77], [-4.618, -3.265, -0.77], [0.0, 0.0, -0.77], [-1.539, -3.265, -0.77], [-3.079, -4.354, -0.77], [-4.618, -7.619, -0.77], [-6.157, -4.354, -0.77], [-7.696, -7.619, -0.77], [-4.618, -6.531, 0.77], [-3.079, -1.088, 0.77], [-7.696, -6.531, 0.77], [-6.157, -1.088, 0.77], [-1.539, -2.177, 0.77], [-3.079, -5.442, 0.77], [-4.618, -2.177, 0.77], [-6.157, -5.442, 0.77], [-3.079, -4.354, 2.309], [-4.618, -7.619, 2.309], [-6.157, -4.354, 2.309], [-7.696, -7.619, 2.309], [0.0, 0.0, 2.309], [-1.539, -3.265, 2.309], [-3.079, 0.0, 2.309], [-4.618, -3.265, 2.309], [-1.539, -2.177, 3.848], [-3.079, -5.442, 3.848], [-4.618, -2.177, 3.848], [-6.157, -5.442, 3.848], [-7.696, -6.531, 3.848], [-6.157, -1.088, 3.848], [-4.618, -6.531, 3.848], [-3.079, -1.088, 3.848], [-0.002, -0.008, 5.398], [-1.539, -3.262, 5.405], [-3.076, -0.009, 5.402], [-4.618, -3.254, 5.392], [-6.157, -4.345, 5.385], [-7.696, -7.627, 5.391], [-3.078, -4.346, 5.384], [-4.618, -7.633, 5.372], [-4.618, -6.54, 6.892], [-3.081, -5.456, 6.893], [-4.618, -2.137, 6.924], [-6.156, -5.458, 6.896], [-1.538, -2.198, 6.973], [-7.696, -6.55, 6.958], [-6.175, -1.078, 6.962], [-3.059, -1.08, 6.97], [-4.626, -3.241, 8.442], [-3.165, -4.425, 8.451], [-6.078, -4.424, 8.451], [-7.695, -7.612, 8.472], [-4.616, -7.554, 8.482], [-3.066, -8.647, 8.529], [-6.17, -8.644, 8.542], [-1.545, -3.409, 8.586], [-4.571, -6.063, 9.703], [-4.645, -2.092, 9.929], [-1.552, -2.116, 9.982], [-3.09, -1.119, 9.998], [-6.187, -1.099, 9.996], [-7.539, -6.349, 10.657], [-4.044, -8.078, 11.832], [-4.551, -4.096, 12.034], [-3.928, -0.486, 12.412], [-1.477, -3.486, 12.378], [-2.987, -5.743, 14.552], [-6.294, -0.541, 14.918], [-6.064, -3.966, 15.069], [-6.103, -7.299, 15.076], [-3.065, -2.275, 15.099], [-4.233, -0.53, 17.746], [-4.242, -7.516, 17.881], [-7.352, -5.764, 17.833], [-4.153, -4.098, 17.729], [-1.1, -2.252, 17.886], [-6.036, -0.472, 20.628], [-6.149, -7.578, 20.726], [-3.14, -5.702, 20.616], [-6.179, -4.03, 20.526], [-3.143, -2.293, 20.575]]}, "structure_relaxed_in_r2scan": {"lattice_angstrom": [[-6.157, 0.0, 0.0], [-3.079, -8.707, 0.0], [3.122, 2.759, 38.241]], "species": ["Tl", "Tl", "Tl", "Tl", "Tl", "Tl", "Tl", "Tl", "Tl", "Tl", "C", "C", "Si", "Si", "Si", "C", "Si", "Si", "C", "Si", "Si", "C", "C", "C", "Si", "C", "Si", "Si", "C", "C", "Si", "Si", "C", "Si", "C", "Si", "C", "Si", "C", "Si", "C", "Si", "C", "Si", "C", "Si", "C", "Si", "C", "Si", "C", "Si", "C", "Si", "C", "Si", "C", "Si", "C", "Si", "C", "Si", "C", "Si", "C", "Si", "C", "Si", "C", "Si", "C", "Si", "C", "Si", "C", "Si", "C", "Si", "C", "Si", "C", "Si", "C", "Si", "C", "Si", "C", "Si", "C", "Si", "C", "Si", "C", "Si", "C", "Si", "C", "Si", "C", "Si", "Si", "C", "C", "C", "Si", "Si", "C", "C", "Si", "Si", "C", "Si", "Si", "Si", "C", "C", "Tl", "Tl", "Tl", "Tl", "Tl", "Tl", "Tl", "Tl", "Tl", "Tl", "Tl", "Tl", "Tl", "Tl", "Tl", "Tl", "Tl", "Tl", "Tl", "Tl"], "cartesian_positions_angstrom": [[-1.546, -0.244, -15.072], [-4.316, -1.969, -14.93], [-4.535, -5.22, -15.12], [-7.853, -7.223, -14.833], [-1.218, -3.699, -14.383], [-5.434, -7.206, -12.459], [-5.898, -1.03, -12.497], [-2.803, -2.019, -12.012], [-2.536, -5.977, -11.834], [-5.999, -4.306, -10.683], [-7.74, -7.611, -9.988], [-4.633, -7.643, -9.988], [-3.096, -8.636, -9.97], [-6.193, -8.609, -9.929], [-3.057, -3.902, -9.721], [-6.171, -1.256, -8.612], [-4.633, -6.466, -8.526], [-7.697, -6.465, -8.514], [-3.085, -5.372, -8.473], [-1.647, -2.248, -8.462], [-4.537, -2.245, -8.454], [-6.162, -5.426, -8.47], [-3.096, -1.05, -8.446], [-4.602, -7.609, -6.969], [-6.164, -4.361, -6.954], [-7.723, -7.608, -6.959], [-6.163, -0.025, -6.97], [-6.166, -8.663, -6.927], [-4.619, -3.274, -6.896], [-1.552, -3.273, -6.895], [-3.085, -4.366, -6.885], [-7.705, -6.538, -5.394], [-6.16, -1.087, -5.407], [-4.617, -6.539, -5.397], [-3.081, -1.075, -5.395], [-4.62, -2.171, -5.384], [-6.161, -5.449, -5.396], [-1.544, -2.171, -5.384], [-3.083, -5.454, -5.368], [-6.157, -4.354, -3.848], [-7.696, -7.619, -3.848], [-3.079, -4.354, -3.848], [-4.618, -7.619, -3.848], [-3.079, 0.0, -3.848], [-4.618, -3.265, -3.848], [0.0, 0.0, -3.848], [-1.539, -3.265, -3.848], [-4.618, -2.177, -2.309], [-6.157, -5.442, -2.309], [-1.539, -2.177, -2.309], [-3.079, -5.442, -2.309], [-4.618, -6.531, -2.309], [-3.079, -1.088, -2.309], [-7.696, -6.531, -2.309], [-6.157, -1.088, -2.309], [-3.079, 0.0, -0.77], [-4.618, -3.265, -0.77], [0.0, 0.0, -0.77], [-1.539, -3.265, -0.77], [-3.079, -4.354, -0.77], [-4.618, -7.619, -0.77], [-6.157, -4.354, -0.77], [-7.696, -7.619, -0.77], [-4.618, -6.531, 0.77], [-3.079, -1.088, 0.77], [-7.696, -6.531, 0.77], [-6.157, -1.088, 0.77], [-1.539, -2.177, 0.77], [-3.079, -5.442, 0.77], [-4.618, -2.177, 0.77], [-6.157, -5.442, 0.77], [-3.079, -4.354, 2.309], [-4.618, -7.619, 2.309], [-6.157, -4.354, 2.309], [-7.696, -7.619, 2.309], [0.0, 0.0, 2.309], [-1.539, -3.265, 2.309], [-3.079, 0.0, 2.309], [-4.618, -3.265, 2.309], [-1.539, -2.177, 3.848], [-3.079, -5.442, 3.848], [-4.618, -2.177, 3.848], [-6.157, -5.442, 3.848], [-7.696, -6.531, 3.848], [-6.157, -1.088, 3.848], [-4.618, -6.531, 3.848], [-3.079, -1.088, 3.848], [-0.007, -0.006, 5.395], [-1.541, -3.262, 5.408], [-3.077, -0.008, 5.399], [-4.619, -3.25, 5.396], [-6.158, -4.346, 5.384], [-7.698, -7.625, 5.395], [-3.081, -4.347, 5.384], [-4.621, -7.63, 5.369], [-4.62, -6.542, 6.886], [-3.087, -5.447, 6.894], [-4.624, -2.131, 6.93], [-6.156, -5.45, 6.897], [-1.543, -2.198, 6.972], [-7.7, -6.537, 6.954], [-6.18, -1.074, 6.961], [-3.063, -1.076, 6.972], [-4.632, -3.227, 8.45], [-3.184, -4.426, 8.462], [-6.074, -4.416, 8.452], [-7.695, -7.593, 8.476], [-4.616, -7.544, 8.475], [-3.071, -8.638, 8.517], [-6.167, -8.637, 8.533], [-1.551, -3.429, 8.615], [-4.572, -6.079, 9.728], [-4.644, -2.078, 9.935], [-1.555, -2.095, 9.97], [-3.088, -1.106, 9.989], [-6.19, -1.081, 9.986], [-7.528, -6.368, 10.653], [-3.94, -8.122, 11.814], [-4.445, -4.144, 12.083], [-3.784, -0.525, 12.439], [-1.345, -3.128, 12.514], [-2.774, -5.833, 14.355], [-6.249, -0.558, 14.842], [-6.025, -4.031, 15.023], [-5.902, -7.322, 15.148], [-3.13, -2.295, 15.11], [-4.396, -0.637, 17.633], [-4.344, -7.712, 18.046], [-7.405, -5.92, 17.826], [-4.164, -4.256, 17.628], [-1.12, -2.432, 17.632], [-5.924, -0.433, 20.62], [-6.092, -7.428, 20.711], [-3.17, -5.572, 20.542], [-6.098, -3.882, 20.346], [-2.98, -2.109, 20.212]]}}, {"contact_face": "(10-10)", "contact_strains_percent": [6.7, -4.3], "area_angstrom2": 40.2, "formula": "C36Si36Tl18", "electron_barrier_eV": 0.72, "hole_barrier_eV": 1.5, "interface_energy_J_per_m2": 2.56, "k_mesh": [6, 4, 1], "largest_force_eV_per_angstrom": 0.062, "relaxation_settled": true, "thickest_mixed_layer_angstrom": 0.0, "contact_atoms": 18, "contact_atoms_over_3.6_angstrom_from_the_semiconductors": 12, "structure_from_the_learned_potential": {"lattice_angstrom": [[3.079, 4.354, 0.0], [-6.157, 4.354, 0.0], [-1.706, 1.032, 32.483]], "species": ["Tl", "Tl", "Tl", "Tl", "Tl", "Tl", "Tl", "C", "C", "C", "Si", "Si", "Si", "C", "C", "C", "Si", "Si", "Si", "Si", "C", "Si", "C", "Si", "C", "Si", "C", "Si", "C", "Si", "C", "Si", "C", "Si", "C", "Si", "C", "Si", "C", "Si", "C", "Si", "C", "Si", "C", "Si", "C", "Si", "C", "Si", "C", "Si", "C", "Si", "C", "Si", "C", "Si", "C", "Si", "C", "Si", "C", "Si", "C", "Si", "C", "Si", "Si", "C", "Si", "C", "C", "Si", "Si", "Si", "C", "C", "C", "Tl", "Tl", "Tl", "Tl", "Tl", "Tl", "Tl", "Tl", "Tl", "Tl", "Tl"], "cartesian_positions_angstrom": [[-0.026, 0.551, -13.476], [-3.086, 6.035, -13.383], [0.017, 3.767, -13.356], [-3.059, 2.734, -13.054], [0.001, 0.498, -10.334], [-3.077, 4.816, -10.326], [-0.001, 4.85, -10.325], [-3.077, 7.607, -8.459], [0.001, 3.246, -8.46], [-3.079, 3.252, -8.451], [1.544, 2.253, -8.414], [-1.54, 6.606, -8.414], [-1.542, 2.251, -8.413], [-4.615, 5.436, -6.936], [-1.537, 5.435, -6.936], [1.539, 5.434, -6.937], [0.002, -0.002, -6.945], [0.001, 4.349, -6.945], [-3.076, 4.354, -6.941], [-1.538, 6.534, -5.389], [-3.077, 3.268, -5.39], [-4.617, 6.534, -5.389], [-3.078, 7.622, -5.391], [-1.539, 2.179, -5.389], [0.0, 3.268, -5.391], [-3.079, 4.354, -3.848], [-1.539, 5.442, -3.848], [-6.157, 4.354, -3.848], [-4.618, 5.442, -3.848], [0.0, 4.354, -3.848], [-1.539, 1.088, -3.848], [-1.539, 6.531, -2.309], [-3.079, 3.265, -2.309], [-4.618, 6.531, -2.309], [-3.079, 7.619, -2.309], [-1.539, 2.177, -2.309], [0.0, 3.265, -2.309], [-3.079, 4.354, -0.77], [-1.539, 5.442, -0.77], [-6.157, 4.354, -0.77], [-4.618, 5.442, -0.77], [0.0, 4.354, -0.77], [-1.539, 1.088, -0.77], [-1.539, 6.531, 0.77], [-3.079, 3.265, 0.77], [-4.618, 6.531, 0.77], [-3.079, 7.619, 0.77], [-1.539, 2.177, 0.77], [0.0, 3.265, 0.77], [-3.079, 4.354, 2.309], [-1.539, 5.442, 2.309], [-6.157, 4.354, 2.309], [-4.618, 5.442, 2.309], [0.0, 4.354, 2.309], [-1.539, 1.088, 2.309], [-1.539, 6.531, 3.848], [-3.079, 3.265, 3.848], [-4.618, 6.531, 3.848], [-3.079, 7.619, 3.848], [-1.539, 2.177, 3.848], [0.0, 3.265, 3.848], [-3.078, 4.356, 5.39], [-1.539, 5.444, 5.388], [-6.158, 4.357, 5.39], [-4.618, 5.444, 5.389], [-0.001, 4.355, 5.391], [-1.541, 1.09, 5.39], [-1.54, 6.528, 6.942], [1.54, 2.172, 6.946], [-0.001, 3.253, 6.936], [-1.54, 2.169, 6.948], [-3.078, 7.61, 6.934], [-3.078, 3.255, 6.936], [-3.079, 4.423, 8.416], [0.004, 0.07, 8.416], [-0.002, 4.421, 8.415], [-1.539, 5.424, 8.447], [1.54, 5.417, 8.458], [-4.616, 5.424, 8.455], [-1.534, 6.989, 10.314], [-1.536, 2.664, 10.331], [1.543, 2.666, 10.33], [-1.576, 4.901, 13.048], [-1.561, 1.569, 13.374], [-4.655, 3.836, 13.336], [1.534, 2.672, 13.466], [-0.072, 0.479, 16.339], [-3.227, 2.679, 16.178], [-3.154, 5.913, 16.309], [-0.162, 3.782, 16.108]]}, "structure_relaxed_in_r2scan": {"lattice_angstrom": [[3.079, 4.354, 0.0], [-6.157, 4.354, 0.0], [-1.647, 1.083, 32.488]], "species": ["Tl", "Tl", "Tl", "Tl", "Tl", "Tl", "Tl", "C", "C", "C", "Si", "Si", "Si", "C", "C", "C", "Si", "Si", "Si", "Si", "C", "Si", "C", "Si", "C", "Si", "C", "Si", "C", "Si", "C", "Si", "C", "Si", "C", "Si", "C", "Si", "C", "Si", "C", "Si", "C", "Si", "C", "Si", "C", "Si", "C", "Si", "C", "Si", "C", "Si", "C", "Si", "C", "Si", "C", "Si", "C", "Si", "C", "Si", "C", "Si", "C", "Si", "Si", "C", "Si", "C", "C", "Si", "Si", "Si", "C", "C", "C", "Tl", "Tl", "Tl", "Tl", "Tl", "Tl", "Tl", "Tl", "Tl", "Tl", "Tl"], "cartesian_positions_angstrom": [[-0.0, 0.533, -13.448], [-3.086, 6.031, -13.381], [0.025, 3.773, -13.334], [-3.066, 2.732, -13.014], [0.018, 0.469, -10.331], [-3.048, 4.774, -10.347], [0.02, 4.841, -10.328], [-3.08, 7.603, -8.451], [-0.003, 3.259, -8.449], [-3.082, 3.253, -8.437], [1.536, 2.268, -8.407], [-1.542, 6.612, -8.412], [-1.543, 2.263, -8.412], [-4.62, 5.435, -6.938], [-1.541, 5.435, -6.934], [1.539, 5.435, -6.937], [-0.002, -0.002, -6.94], [-0.002, 4.355, -6.936], [-3.08, 4.355, -6.935], [-1.54, 6.536, -5.388], [-3.079, 3.268, -5.385], [-4.619, 6.536, -5.389], [-3.079, 7.621, -5.387], [-1.54, 2.182, -5.39], [-0.0, 3.268, -5.386], [-3.079, 4.354, -3.848], [-1.539, 5.442, -3.848], [-6.157, 4.354, -3.848], [-4.618, 5.442, -3.848], [0.0, 4.354, -3.848], [-1.539, 1.088, -3.848], [-1.539, 6.531, -2.309], [-3.079, 3.265, -2.309], [-4.618, 6.531, -2.309], [-3.079, 7.619, -2.309], [-1.539, 2.177, -2.309], [0.0, 3.265, -2.309], [-3.079, 4.354, -0.77], [-1.539, 5.442, -0.77], [-6.157, 4.354, -0.77], [-4.618, 5.442, -0.77], [0.0, 4.354, -0.77], [-1.539, 1.088, -0.77], [-1.539, 6.531, 0.77], [-3.079, 3.265, 0.77], [-4.618, 6.531, 0.77], [-3.079, 7.619, 0.77], [-1.539, 2.177, 0.77], [0.0, 3.265, 0.77], [-3.079, 4.354, 2.309], [-1.539, 5.442, 2.309], [-6.157, 4.354, 2.309], [-4.618, 5.442, 2.309], [0.0, 4.354, 2.309], [-1.539, 1.088, 2.309], [-1.539, 6.531, 3.848], [-3.079, 3.265, 3.848], [-4.618, 6.531, 3.848], [-3.079, 7.619, 3.848], [-1.539, 2.177, 3.848], [0.0, 3.265, 3.848], [-3.08, 4.358, 5.388], [-1.541, 5.444, 5.386], [-6.159, 4.359, 5.389], [-4.619, 5.444, 5.386], [-0.002, 4.358, 5.389], [-1.541, 1.091, 5.387], [-1.543, 6.531, 6.935], [1.538, 2.175, 6.937], [-0.002, 3.256, 6.936], [-1.542, 2.175, 6.938], [-3.081, 7.612, 6.936], [-3.082, 3.256, 6.935], [-3.086, 4.436, 8.41], [-0.002, 0.084, 8.416], [-0.005, 4.439, 8.407], [-1.544, 5.426, 8.439], [1.535, 5.431, 8.449], [-4.62, 5.431, 8.448], [-1.505, 6.95, 10.336], [-1.51, 2.649, 10.338], [1.567, 2.648, 10.32], [-1.594, 4.904, 13.023], [-1.572, 1.575, 13.349], [-4.658, 3.815, 13.347], [1.51, 2.649, 13.418], [-0.095, 0.481, 16.337], [-3.205, 2.647, 16.235], [-3.174, 5.9, 16.273], [-0.128, 3.766, 16.084]]}}], "notes_on_the_results": {"notes": ["the search could add or remove atoms at the chemical potentials given, as if from a reservoir, and the interface energy includes what that gained; had the two crystals been their only source, with pure elements left over, the same cells would give 2.61 J/m², or less if those elements reacted in turn"]}, "run_times": ["structure search with the learned potential PET-MAD, 2 runs (90 to 136 atoms): 432 to 642 s each on 16 vCPUs (AMD EPYC, Intel Xeon).", "r²SCAN relaxation in our DFT code, 2 runs (90 to 136 atoms): 46 to 186 s each on 16 vCPUs (AMD EPYC).", "r²SCAN single point in our DFT code (136 atoms): 355 s on 16 vCPUs (AMD EPYC).", "r²SCAN single point in our DFT code (90 atoms): 65 s on 16 vCPUs (AMD EPYC)."]}